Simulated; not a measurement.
{"formula": "SrZnPF", "space_group": "P4/nmm", "property": "Bader charges", "method": {"name": "r²SCAN, with Bader's analysis of the density", "program": "our DFT code", "known_error": "In our tests on over 100 crystals, our DFT code's and VASP's mean charges of an element differed by 0.01 e in the median, and by about 0.3 e at most, in perchlorates, where our DFT code's match a calculation with all the electrons."}, "notes": ["A Bader charge is not an oxidation state: in a salt it's usually smaller, and in an alloy it also counts how the atoms share the space.", "Our own script averages the atoms' charges, and gives any maximum of the density on a bond between two like atoms of a non-metal or metalloid to those atoms.", "The remaining notes are on the crystal's structure and ground state.", "The gap in r²SCAN is typically 20 to 30% too narrow, by our tests."], "values": {"mean_charges_e": {"Sr": 1.62, "Zn": 0.6, "P": -1.35, "F": -0.86}, "mean_basin_volumes_Å3": {"Sr": 17.2, "Zn": 13.4, "P": 28.1, "F": 14.0}}, "structure": {"origin_choice": 2, "cell": {"a": 4.014, "c": 9.014}, "sites": [["Sr", "2c", 0.25, 0.25, 0.3411], ["Zn", "2a", 0.75, 0.25, 0], ["P", "2c", 0.25, 0.25, 0.8394], ["F", "2b", 0.75, 0.25, 0.5]], "relaxed_in": "r²SCAN", "starting_structure": "a measured one from the Crystallography Open Database"}, "ground_state": {"method": "r²SCAN", "program": "our DFT code", "energy_above_hull_meV_per_atom": 0, "magnetic_order": "none"}, "run_times": {"this_property": ["Our DFT code, r²SCAN single point with Bader charges (8 atoms, 256 k-points): 11 s on 4 vCPUs (Intel Xeon)."]}}